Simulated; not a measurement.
{"formula": "CH3N5OZn", "space_group": "Pbcm", "property": "orbital make-up of the electronic states", "method": {"name": "r²SCAN+rVV10, with Löwdin's projections of the states", "program": "our DFT code", "known_error": "In our tests on 61 crystals, our DFT code and VASP agreed within 0.05 eV on a centre and 1 point on a share nine times in ten, but another choice of orbitals often changes a share by 10 to 60% of itself, and typically moves a centre by 0.1 eV, or by 0.3 for an early metal's d and 0.7 for a metal's p."}, "notes": ["Our DFT code projects the states on free atoms' orbitals, made orthogonal by Löwdin's method, and our own script averages over energy, so counts and shares are approximate.", "A shell's centre is the mean energy of the middle 80% of its filled states, over all its element's atoms, and its marks are the means around their 10% and 90% points. Its count includes its share of the bonds, so a formally empty shell has one too.", "In our tests against measurement (in arXiv:1505.05245 and arXiv:2007.11150), r²SCAN put the d states of Zn and Cd 1.6 to 3.2 eV too high.", "Energies are from the valence-band top, and states are counted down to −12 eV, or −17 for Zn 3d. A shell may have gaps between its marks, so its centre is a mean and needn't be a level. Weight in a distant band can pull a mark far out, and the centre too.", "The shares of the highest filled and the lowest empty state are means over any states that are degenerate with them. Those within 0.3 eV can differ, since a flatter band nearby can outweigh that state.", "The rest of the states lies in shells that aren't named, such as most elements' outer s, or in no orbital, as between the atoms. Most metals' empty p shells aren't projected on, so their neighbours' counts and shares take in part of that weight.", "The remaining notes are on the crystal's structure and ground state.", "The gap in r²SCAN+rVV10 is typically 20 to 30% too narrow, by our tests."], "caution": "Some of these results are doubtful; see the notes after them.", "values": {"filled_shells": {"Zn 3d": {"electrons_per_atom": 9.9, "centre_eV": -4.87, "lower_mark_eV": -6.3, "upper_mark_eV": -2.6}, "C 2p": {"electrons_per_atom": 2.0, "centre_eV": -6.9, "lower_mark_eV": -11.6, "upper_mark_eV": -2.8}, "O 2p": {"electrons_per_atom": 5.3, "centre_eV": -3.51, "lower_mark_eV": -7.1, "upper_mark_eV": -1.2}, "N 2p": {"electrons_per_atom": 3.6, "centre_eV": -5.06, "lower_mark_eV": -10.5, "upper_mark_eV": -1.1}, "H 1s": {"electrons_per_atom": 0.4, "centre_eV": -7.69, "lower_mark_eV": -10.4, "upper_mark_eV": -5.2}}, "shares_within_0.3_eV_of_the_valence_band_top_percent": {"N 2p": 92, "C 2p": 3, "O 2p": 2, "Zn 3d": 1, "the rest": 1}, "shares_within_0.3_eV_of_the_conduction_band_bottom_percent": {"N 2p": 91, "H 1s": 1, "C 2p": 1, "the rest": 6}, "shares_of_the_highest_filled_state_percent": {"N 2p": 87, "O 2p": 6, "C 2p": 4, "Zn 3d": 2, "the rest": 1}, "shares_of_the_lowest_empty_state_percent": {"N 2p": 91, "H 1s": 2, "the rest": 6}}, "structure": {"cell": {"a": 6.252, "b": 10.347, "c": 6.512}, "sites": [["Zn", "4d", 0.25, 0.2135, 0.25], ["C", "4d", 0.0489, 0.4753, 0.25], ["O", "4c", 0.4008, 0.25, 0], ["N", "4d", 0.0192, 0.3467, 0.25], ["N", "4d", 0.1441, 0.0333, 0.25], ["N", "4d", 0.1959, 0.828, 0.25], ["N", "4d", 0.2372, 0.5357, 0.25], ["N", "4d", 0.2912, 0.9378, 0.25], ["H", "4c", 0.5545, 0.25, 0], ["H", "4d", 0.2415, 0.6337, 0.25], ["H", "4d", 0.3769, 0.4854, 0.25]], "relaxed_in": "r²SCAN+rVV10", "starting_structure": "a measured one from the Crystallography Open Database"}, "ground_state": {"method": "r²SCAN+rVV10", "program": "our DFT code", "energy_above_hull_meV_per_atom": 152, "magnetic_order": "none"}, "notes_on_the_results": {"notes": ["What a shell has below the lowest energy that is counted, as in the 2s bands of N, O and F, is left out, so its count can be short. That limit may run through a band here, so the marks and centres of C 2p, N 2p and H 1s may depend on it."]}, "run_times": {"this_property": ["Our DFT code, r²SCAN+rVV10 single point with density of states (44 atoms, 48 k-points, 486-point k-mesh for the density of states): 51 s on 16 vCPUs (AMD EPYC)."]}}